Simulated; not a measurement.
{"series": "Sc(CH3NC(CH3)NCH2)(Me-amd)* (Me-amd is N,N'-dimethylacetamidinate, C4H9N2), on the clean faces of conductors", "what_changes": "the face", "about": "These values are gathered from the members' own records, and the series may have further members that aren't given here. A pair of members is compared in the methods that have both. The methods disagree on it if two put it in opposite orders, each by more than any stated margin, and it's otherwise too close to tell if one is within that margin. Signs are counted likewise. A percentage is null where the mean size is within the margin. Agreement between methods doesn't show that they're right.", "quantities": [{"quantity": "the energy of Sc(solid) + 8 CH4(g) + 4 NH3(g) → Sc(CH3NC(CH3)NCH2)(Me-amd)* + 13.5 H2(g), in eV", "methods_and_checks": ["Plane-wave PAW DFT. rev-vdW-DF2 made the structures and vibrations, from starts that learned potentials proposed, and r²SCAN+rVV10, optB88-vdW and RPBE are single points on those structures. optB88-vdW is close kin to rev-vdW-DF2, so their agreement shows little, and RPBE has no dispersion, so it binds large fragments too weakly. A star marks what is adsorbed. Each fragment is alone in its cell on a clean face, where a film that grows is crowded and rough. Energies are electronic, with no zero-point energy unless they say so. Against 9 binding energies of H, O and small molecules on Ru, Rh and Ir, derived from measurements, the mean absolute error was 0.33 eV (29% of the mean size) in rev-vdW-DF2, 0.49 (43%) in r²SCAN+rVV10, 0.33 (29%) in optB88-vdW and 0.29 (25%) in RPBE. In rev-vdW-DF2, all of them were too strong. RPBE's error is mostly that of NH₃ and two alkanes, which it binds too weakly or not at all. In rev-vdW-DF2, 7 differences between them of over 0.2 eV (0.61 on average) were 25% off, and 100% had the right sign. So rev-vdW-DF2 missed our pass mark (0.2 eV and 25%, with differences under 50% off and 85% right in sign). Trends between faces are barely tested. No measured case had a halogen, a precursor or a large ligand, or was on Mo or a compound. In all 26 whole reactions that were checked against tabulated enthalpies (of metal halides, carbonyls and RuO₄), all four methods put the way from the gaseous precursor to the film too far uphill, by a mean 1.6 to 1.9 eV a molecule (47% to 57% of the mean size). Their spread doesn't show this error, and how it's shared among the steps is unknown."], "members": [{"member": "Al₃Sc(111)", "rev-vdW-DF2": 4.72, "r²SCAN+rVV10": 5.7, "optB88-vdW": 4.33, "RPBE": 8.19}, {"member": "ScSi(010)", "rev-vdW-DF2": 3.53, "r²SCAN+rVV10": 4.57, "optB88-vdW": 3.04, "RPBE": 7.63}], "agreement": {"margin": 0.05, "all methods but RPBE": {"on_each_member's_sign": {"agree": 2, "disagree": 0}, "on_each_pair's_order": {"agree": 1, "disagree": 0}}, "all methods": {"on_each_member's_sign": {"agree": 2, "disagree": 0}, "on_each_pair's_order": {"agree": 1, "disagree": 0}}, "r²SCAN+rVV10 against rev-vdW-DF2": {"on_each_member's_sign": {"agree": 2, "disagree": 0}, "on_each_pair's_order": {"agree": 1, "disagree": 0}, "mean_difference": 1.01, "mean_absolute_difference_as_percent_of_the_mean_size": 24.5, "mean_absolute_difference_in_changes_between_members_as_percent_of_their_mean_size": 5.0}, "optB88-vdW against rev-vdW-DF2": {"on_each_member's_sign": {"agree": 2, "disagree": 0}, "on_each_pair's_order": {"agree": 1, "disagree": 0}, "mean_difference": -0.44, "mean_absolute_difference_as_percent_of_the_mean_size": 10.7, "mean_absolute_difference_in_changes_between_members_as_percent_of_their_mean_size": 8.4}, "RPBE against rev-vdW-DF2": {"on_each_member's_sign": {"agree": 2, "disagree": 0}, "on_each_pair's_order": {"agree": 1, "disagree": 0}, "mean_difference": 3.78, "mean_absolute_difference_as_percent_of_the_mean_size": 91.8, "mean_absolute_difference_in_changes_between_members_as_percent_of_their_mean_size": 52.9}}}]}